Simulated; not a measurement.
{"material": "Pm-3n W(100) on Pm-3n V₃Sn(100)", "family": "joints between two conductors", "design": {"substrate": "V3Sn", "film": "W Pm-3n", "fit": 1}, "method": "One abrupt interface between two stoichiometric slabs in vacuum, at 0 K, with the film strained to the substrate. Indices are on the axes of each space group's standard setting. Each crystal was relaxed beforehand in r²SCAN+rVV10 in VASP. The learned potential PET-MAD ranked its faces and endings, and with D3 chose the arrangement, and but for magnetic metals and some other magnets set the film's thinning and inner displacements and each slab's far face, which DFT holds as they are. r²SCAN+rVV10 in our DFT code (PAW, 480 eV, dipole correction) relaxed up to 6 Å on each side of the interface, and the same atoms of each slab alone, for up to three pairs of endings. The values are those of the pair with the highest work of separation less the cost of its two cuts, which is the potential's less what the bare slabs gain in DFT.", "check_against_measurements": {"summary": "The works were compared with published values for 30 pairs. The 6 pairs of solid elements, whose values rest on estimated surface energies, were 0.27 J/m² off (root mean square), but the 24 of a metal on a carbide, nitride or boride, mostly measured as liquid drops and then raised by 28% (the median by which the solid metals' calculated surface energies exceed their liquids' measured surface tensions), were 1.3 J/m² too high on average, and their differences hardly beat predicting none (1.15 against 1.26 J/m²). The work functions of 41 faces, nearly all of elements, were 0.31 eV off, and 0.11 eV too low on average. Works between other compounds, and the distance, are unchecked. About a fifth of the library was added after this comparison: most of its magnets, ordered alloys and semimetals, every crystal of over 24 atoms, and those with Pr, Nd or a noble gas.", "properties": {"work of separation": {"bar": "missed, with an error in a change of 1.18 J/m², against a bar of 0.45 and 1.44 for predicting no change", "least_change_taken_as_resolved": "1.45 J/m²"}, "contact potential": {"bar": "missed, with an error in a change of 0.41 eV, against a bar of 0.30 and 0.82 for predicting no change", "least_change_taken_as_resolved": "0.45 eV"}}}, "warnings": ["Nothing tests how far the two crystals would react in time, or whether this interface could be grown. Other faces, endings or oxygen contents can give very different values."], "substrate": {"formula": "V3Sn", "space_group": "Pm-3n", "lattice_lengths_A": [4.928, 4.928, 4.928], "face": "(100)", "cells_in_the_ending": 1, "outer_planes_before_relaxing": "V, V₂Sn at 1.2 Å, V at 2.5 Å", "on_the_relaxed_bare_face": "each element's outermost atom lies at a depth of 0.0 Å for V and 0.9 Å for Sn", "bare_work_function_eV": 3.81}, "film": {"formula": "W", "space_group": "Pm-3n", "lattice_lengths_A": [5.037, 5.037, 5.037], "face": "(100)", "cells_in_the_ending": 1, "outer_planes_before_relaxing": "W₃, W at 1.3 Å, W₃ at 2.5 Å", "note": "The lattice lengths are the unstrained crystal's, and the bare levels the strained film's.", "bare_work_function_eV": 5.24}, "fit": "1 cell of W(100) on 1 of V₃Sn(100), with [010] along [010], in 24.3 Å² and 40 atoms; the film is strained by −2.2% and −2.2% in the plane and +1.4% along its normal", "values": {"work_of_separation_J_per_m2": 6.71, "shortest_distance_across_A": 2.48, "contact_potential_eV": 1.43}, "standard_errors": {}, "definitions": {"work_of_separation_J_per_m2": "The energy to part the interface into two relaxed slabs, with the film still strained.", "shortest_distance_across_A": "The shortest distance between an atom of the substrate and one of the film.", "contact_potential_eV": "The film's work function less the substrate's, on the bare faces that join."}, "search": ["the learned potential PET-MAD, with D3's dispersion, relaxed 64 placings of 4 pairs of endings, and has a work of separation of 7.02 J/m² for this one", "V₃Sn ends, before relaxing and in one cell of its face, in V, V₂Sn at 1.2 Å, V at 2.5 Å", "W ends, before relaxing and in one cell of its face, in W₃, W at 1.3 Å, W₃ at 2.5 Å"], "other_endings": ["in the same DFT with V₃Sn ending in V₂Sn, V at 1.2 Å, V₂Sn at 2.5 Å and W ending in W, W₃ at 1.3 Å, W at 2.5 Å, which ranks 0.79 J/m² behind: contact potential −0.08 eV and work of separation 5.65 J/m², with a bare work function of 4.43 eV for V₃Sn, a bare work function of 4.35 eV for W and W–V nearest across (its joined cell's furthest atom, of V, moved 0.10 Å)", "in the same DFT with V₃Sn ending in V₂Sn, V at 1.2 Å, V₂Sn at 2.5 Å, which ranks 1.43 J/m² behind: contact potential +0.81 eV and work of separation 5.05 J/m², with a bare work function of 4.43 eV for V₃Sn and W–Sn nearest across (its joined cell's furthest atom, of W, moved 0.40 Å)"], "bonding": "shortest distance across 2.48 Å (W–V, the film's atom first); contacts within 1.17 times their covalent radii and 0.7 Å of both atoms' shortest: W–V 53.5 per nm² at 2.48–3.04 Å, W–Sn 8.2 per nm² at 2.86 Å", "structure": {"cell_A": [[4.928, 0.0, 0.0], [0.0, 4.928, 0.0], [0.0, 0.0, 38.4]], "symbols": "V V Sn V V V Sn V V V Sn V V V Sn V V V Sn V W W W W W W W W W W W W W W W W W W W W", "substrate_atoms": 20, "positions_from_the_learned_potential_A": [[0.95, 4.91, 7.54], [3.97, 4.91, 7.54], [2.46, 2.45, 7.32], [4.92, 2.45, 8.65], [2.46, 1.25, 9.9], [2.46, 3.66, 9.89], [4.92, 4.91, 10.02], [4.93, 2.45, 11.13], [1.23, 0.0, 12.4], [3.7, 0.0, 12.4], [2.46, 2.46, 12.4], [4.93, 2.45, 13.6], [2.46, 1.2, 14.8], [2.46, 3.7, 14.81], [4.92, 4.91, 14.85], [4.92, 2.45, 16.05], [1.19, 4.9, 17.34], [3.73, 4.9, 17.34], [2.46, 2.43, 17.23], [4.92, 2.44, 18.54], [4.91, 2.44, 31.08], [4.92, 4.9, 30.1], [2.45, 1.2, 29.86], [2.45, 3.68, 29.86], [4.92, 2.44, 28.67], [2.45, 2.44, 27.38], [3.69, 4.9, 27.41], [1.21, 4.9, 27.41], [4.92, 2.44, 26.1], [4.92, 4.9, 24.85], [2.45, 1.2, 24.85], [2.45, 3.67, 24.85], [4.92, 2.43, 23.57], [2.45, 2.44, 22.31], [3.69, 4.9, 22.3], [1.22, 4.9, 22.3], [4.92, 2.44, 21.01], [4.92, 4.9, 19.72], [2.45, 1.2, 19.79], [2.46, 3.67, 19.8]], "relaxed_positions_A": [[0.95, 4.91, 7.54], [3.97, 4.91, 7.54], [2.46, 2.45, 7.32], [4.92, 2.45, 8.65], [2.46, 1.25, 9.9], [2.46, 3.66, 9.89], [4.92, 4.91, 10.02], [4.93, 2.45, 11.13], [1.23, 0.0, 12.4], [3.7, 0.0, 12.4], [2.46, 2.46, 12.4], [4.93, 2.45, 13.64], [2.46, 1.21, 14.82], [2.46, 3.69, 14.83], [4.93, 4.91, 14.87], [4.92, 2.45, 16.11], [1.17, 4.9, 17.38], [3.75, 4.9, 17.38], [2.46, 2.44, 17.26], [4.92, 2.44, 18.58], [4.92, 2.44, 31.14], [4.92, 4.91, 30.15], [2.46, 1.21, 29.92], [2.46, 3.68, 29.92], [4.92, 2.44, 28.72], [2.46, 2.44, 27.44], [3.7, 4.9, 27.47], [1.22, 4.9, 27.46], [4.92, 2.44, 26.16], [4.92, 4.9, 24.91], [2.46, 1.21, 24.91], [2.46, 3.67, 24.91], [4.92, 2.44, 23.6], [2.46, 2.44, 22.36], [3.69, 4.9, 22.34], [1.22, 4.9, 22.34], [4.92, 2.44, 21.06], [4.92, 4.9, 19.77], [2.46, 1.2, 19.84], [2.46, 3.67, 19.84]], "largest_force_eV_per_A": 0.019}, "run_times": ["structure search with the learned potential PET-MAD and D3 (40 atoms): 128 s on 16 vCPUs (AMD EPYC).", "r²SCAN+rVV10 relaxation of a slab in our DFT code, 7 runs (20 to 40 atoms): 27 to 107 s each on 16 vCPUs (AMD EPYC, Intel Xeon).", "r²SCAN+rVV10 single point of a slab in our DFT code, 7 runs (20 to 40 atoms): 19 to 110 s each on 16 vCPUs (AMD EPYC)."]}